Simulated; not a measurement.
{"formula": "DyRh3Si2", "space_group": "P6/mmm", "property": "Bader charges", "method": {"name": "r²SCAN, with Bader's analysis of the density", "program": "our DFT code", "known_error": "In our tests on ten compounds of lanthanides with 4f in the core, our DFT code's charge on the lanthanide was 0.03 to 0.08 e higher than VASP's, and no other element's differed by more."}, "notes": ["A Bader charge is not an oxidation state: in a salt it's usually smaller, and in an alloy it also counts how the atoms share the space.", "Our own script averages the atoms' charges, and gives any maximum of the density on a bond between two like atoms of a non-metal or metalloid to those atoms.", "Electrons between the atoms, as in an electride, count as an atom's unless the density has a maximum there.", "The remaining notes are on the crystal's structure and ground state.", "A real form can lie above another if it is made at high pressure or temperature. DFT can also misrank two forms, as r²SCAN puts rutile above anatase, and hcp Co above bcc.", "Dy is calculated as trivalent, with its 4f electrons held in the core, so their moment and levels are left out. Its PAW file is pslibrary's, regenerated with an added f projector that was set by agreement with VASP."], "values": {"mean_charges_e": {"Dy": 1.75, "Rh": -0.98, "Si": 0.59}, "mean_basin_volumes_Å3": {"Dy": 16.2, "Rh": 18.5, "Si": 11.6}}, "structure": {"cell": {"a": 5.486, "c": 3.638}, "sites": [["Dy", "1a", 0, 0, 0], ["Rh", "3g", 0.5, 0, 0.5], ["Si", "2c", "1/3", "2/3", 0]], "relaxed_in": "r²SCAN", "starting_structure": "a calculated one from the Materials Project"}, "ground_state": {"method": "r²SCAN", "program": "our DFT code", "energy_above_hull_meV_per_atom": 52, "magnetic_order_without_4f_moments": "none"}, "notes_on_the_results": {"notes": ["The remaining notes are on the crystal's structure and ground state.", "The crystal lies 52 meV per atom above another structure of this formula, one built by analogy with a form of YRh₃Si₂, in space group Imma."]}, "run_times": {"this_property": ["Our DFT code, r²SCAN single point with Bader charges (6 atoms, 1,134 k-points): 24 s on 4 vCPUs (AMD EPYC)."]}}